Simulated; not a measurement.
{"formula": "Cs2Rb3IO6", "space_group": "C2/m", "property": "Bader charges", "method": {"name": "r²SCAN, with Bader's analysis of the density", "program": "our DFT code", "known_error": "In our tests on over 100 crystals, our DFT code's and VASP's mean charges of an element differed by 0.01 e in the median, and by about 0.3 e at most, in perchlorates, where our DFT code's match a calculation with all the electrons."}, "notes": ["A Bader charge is not an oxidation state: in a salt it's usually smaller, and in an alloy it also counts how the atoms share the space.", "Our own script averages the atoms' charges, and gives any maximum of the density on a bond between two like atoms of a non-metal or metalloid to those atoms.", "The values leave out spin–orbit coupling.", "The remaining notes are on the crystal's structure and ground state.", "The gap in r²SCAN is typically 20 to 30% too narrow, by our tests."], "structure": {"cell": {"a": 6.804, "b": 11.67, "c": 6.737, "beta": 111.98}, "sites": [["Cs", "4g", 0, 0.3249, 0], ["Rb", "2a", 0, 0, 0], ["Rb", "4h", 0, 0.1655, 0.5], ["I", "2d", 0, 0.5, 0.5], ["O", "4i", 0.3362, 0, 0.6772], ["O", "8j", 0.1805, 0.3841, 0.6775]], "relaxed_in": "r²SCAN", "starting_structure": "a calculated one from the Open Quantum Materials Database"}, "values": {"mean_charges_e": {"Cs": 0.83, "Rb": 0.84, "I": 3.51, "O": -1.28}, "mean_basin_volumes_Å3": {"Cs": 33.4, "Rb": 25.5, "I": 8.9, "O": 15.9}}, "ground_state": {"method": "r²SCAN", "program": "our DFT code", "energy_above_hull_meV_per_atom": 0, "magnetic_order": "none"}, "run_times": {"this_property": ["Our DFT code, r²SCAN single point with Bader charges (12 atoms, 180 k-points): 34 s on 4 vCPUs (Intel Xeon)."]}}